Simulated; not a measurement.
{"formula": "Ga7AlAs8", "space_group": "F-43m", "property": "point defect", "of": {"defect": "interstitial H"}, "method": {"name": "HSE06 supercell at one k-point, with the atoms relaxed from where r²SCAN left them after a search in PBEsol, and corrected for its size, with r²SCAN's changes of energy in a larger supercell of 128 atoms", "program": "VASP 6.6.1, with our DFT code for the band gap and the permittivities, and pydefect 0.10.1 for the correction", "known_error": "Hydrogen's levels were 0.09 eV from measured ones on average in eight semiconductors; those tests had no larger supercell and no relaxation in the hybrid."}, "notes": ["Only its likeliest places were calculated, so a lower one may have been missed. Only the nearest neighbours are listed, so longer bonds may be left out."], "values": {"host_band_gap_eV": 1.46, "stable_charges": [1, -1], "transition_levels": [{"charges": "+1/-1", "above_valence_band_eV": 0.87, "below_conduction_band_eV": 0.59}]}, "structure": {"cell": {"a": 11.337}, "sites": [["Ga", "4a", 0, 0, 0], ["Ga", "24g", 0.0002, 0.25, 0.25], ["Al", "4b", 0.5, 0.5, 0.5], ["As", "16e", 0.3751, 0.3751, 0.3751], ["As", "16e", 0.875, 0.875, 0.875]], "relaxed_in": "r²SCAN", "starting_structure": "an ordered model of a disordered alloy, made by putting other elements into a structure from the Materials Project or the Crystallography Open Database and relaxing it with the learned potential PET-OMat"}, "ground_state": {"method": "r²SCAN", "program": "our DFT code", "energy_above_hull_meV_per_atom": 1, "magnetic_order": "none"}, "notes_on_the_results": {"notes": ["Charges from +1 to −1 were calculated, in a supercell of 64 atoms whose images lie 11.3 Å apart. There, at one mean-value k-point, away from Γ, VASP relaxed 20 defect structures with PBEsol, and then, with r²SCAN, the best at each charge that the defect held. A relaxation stops, often at its first step in the second functional, once it is predicted to gain under 4 meV more in the first or 8 meV in the second, and that gain is counted. One that runs out of steps may have up to 50 meV left. The size correction (after Kumagai and Oba) uses a static permittivity of 13.1.", "VASP then relaxed the perfect cell and three of the defect's structures in HSE06, on the same lattice. The perfect cell's atoms hardly moved. The valence-band top is the perfect cell's highest level, moved by r²SCAN's step from its k-point to the true top, and the gap of 1.5 eV is HSE06's by our DFT code.", "With r²SCAN, VASP also relaxed the states that are stable or nearly so in a larger supercell, of 128 atoms whose images lie 16.0 Å apart, and corrected them likewise. That changed their energies by +0.04 eV at +1, +0.14 eV at 0 and +0.11 eV at −1. HSE06 wasn't run in that cell, and its energies at those charges are given the same changes.", "As the Fermi level rises through the gap, the defect's charge goes from +1 to −1. (+1/−1) lies 0.87 eV above the valence-band top and 0.59 eV below the conduction-band bottom. It takes more than one electron at once (negative U), and there the charge 0 lies 0.58 eV higher by a hydrogen-like estimate.", "Counting from the valence-band top, the study from r²SCAN's energies, in the same gap, has (+1/−1) at 0.78 eV.", "At a charge of +1, it has 1 As at 1.54 Å and 1 Ga at 1.87 Å. At a charge of −1, it has 1 Al at 1.69 Å.", "The defect's own relaxation in HSE06 gained 0.02 eV at +1, 0.01 eV at 0 and 0.01 eV at −1.", "From H₂ gas at 1000 K and 1 bar, whatever else that would form, H⁺ costs 1.37 eV with the Fermi level at the valence-band top.", "The remaining notes are on the crystal's structure and ground state.", "At its size, the gap in r²SCAN is typically 20 to 40% too narrow, by our tests, and can be under half the real one."]}, "run_times": {"this_property": ["Our DFT code, r²SCAN single point (16 atoms, 3×3×3 k-mesh): 10 s on 4 vCPUs (AMD EPYC).", "Our DFT code, HSE06 single point (16 atoms, 4×4×4 k-mesh): 46 s on 16 vCPUs (AMD EPYC).", "Our DFT code, r²SCAN single point with band energies (16 atoms, 4×4×4 k-mesh, bands at 4 k-points): 15 s on 4 vCPUs (AMD EPYC).", "Our DFT code, r²SCAN DFPT Γ-point phonons, permittivity and Born charges with their ground state (16 atoms, 4×4×4 k-mesh, 7×7×7 k-mesh for the density and further k-points of its own for the field's response): 89 s on 16 vCPUs (AMD EPYC).", "pydefect, finite-size charge corrections, 24 runs: 2 to 3 s each on 4 vCPUs, summing to 54 s.", "Its runs, timed or not, include those on the perfect crystal, and the semilocal search for the defect's structures."]}}